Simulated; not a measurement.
{"formula": "AuSn2", "space_group": "Pbca", "property": "dilute substitutional solute", "of": {"solute": "Pd"}, "method": {"name": "r²SCAN supercell, relaxed in a fixed cell and corrected for its strain", "program": "dft", "known_error": "In pure non-magnetic metals, plain r²SCAN missed 22 measured heats of solution by 0.13 eV on average and up to 0.5, 32 changes of volume by 0.6 Å³ and up to 3.8, with transition metals' the worst, and 18 bindings with a vacancy by 0.07 eV and up to 0.2, and all three heats at saturation were 0.3 to 0.7 eV too high; no compound was checked."}, "notes": ["One atom of Pd took the place of one of Au or Sn in a supercell of 48 atoms that repeats every 9.9 Å, and the atoms were relaxed in the fixed cell. Each of three unlike sites was calculated.", "An element's sites are numbered in the order in which the structure lists them.", "The values leave out spin–orbit coupling.", "The remaining notes are on the crystal's structure and ground state.", "r²SCAN puts grey tin, the reference for Sn, about 0.1 eV per atom too far below white tin, the metal (against the real difference in Mehl et al., arXiv:2010.07168). So a metal's formation energy can be about 0.1 eV too high for each Sn atom, as our fit to measured intermetallics also finds, with a wide scatter. That changes its energy above the hull only where elemental Sn is a competing phase."], "structure": {"cell": {"a": 6.95, "b": 7.069, "c": 12.042}, "sites": [["Au", "8c", 0.0105, 0.1179, 0.1188], ["Sn", "8c", 0.1283, 0.0179, 0.6732], ["Sn", "8c", 0.1452, 0.259, 0.412]], "relaxed_in": "r²SCAN", "starting_structure": "a measured one from the Crystallography Open Database"}, "values": {"replaces": "Au", "heat_of_solution_from_its_element_eV": -0.89, "chemical_potential_of_the_replaced_atom_for_that_heat_from_its_element_eV": -0.29, "heat_of_solution_at_saturation_eV": 0.15, "change_of_volume_Å3_per_solute_atom": -5.7}, "ground_state": {"method": "r²SCAN", "program": "dft", "energy_above_hull_meV_per_atom": 8, "magnetic_order": "none"}, "notes_on_the_results": {"notes": ["Its heat of solution on Au is −0.89 eV, counted from fcc Pd (space group Fm-3m, ferromagnetic in r²SCAN, unlike the real metal; the moments lower that metal by about 10 meV per Pd atom), so dissolving it gives off heat. That is for the growth of the host that favours the solute most, with a chemical potential, counted from the element at 0 K, of −0.29 eV for Au, in equilibrium with elemental Sn and solid Au₂Sn₃ from our own calculations. The heat would be 0.38 eV on Sn1 and 0.42 eV on Sn2, in the growth that favours each. At saturation the heat on Au is 0.15 eV, with chemical potentials, counted from the elements at 0 K, of −1.04 eV for Pd and −0.29 eV for Au, in equilibrium with elemental Sn, solid Au₂Sn₃ from our own calculations and solid PdAu₂Sn₄ from Alexandria. That heat depends on how stable solid Au₂Sn₃ and solid PdAu₂Sn₄ really are, for which only a predicted structure was used. The higher the heat at saturation, the less dissolves.", "With the Pd on Au, relaxing moves the nearest atoms: 6 Sn by 0.08 Å inwards on average. The Pd ends 0.04 Å off the site, and as nearest neighbours has 6 Sn at 2.68 to 2.78 Å. By the cell's stress and the host's bulk modulus, each atom of Pd would shrink the crystal by 5.7 Å³, or 23% of a mean atom's volume. The Pd has next to no moment.", "On Sn1 the Pd would change the volume by −10.7 Å³, and has 3 Sn at 2.65 to 2.94 Å and 3 Au at 2.78 to 2.95 Å. On Sn2 it would change the volume by −5.5 Å³, and has 2 Sn at 2.64 to 2.75 Å and 3 Au at 2.74 to 2.85 Å.", "No site between the atoms was calculated. Each cell was relaxed again after the Pd had been pushed 0.3 Å off its place, so that no symmetry could hold it. That gained no more than 0.02 eV. A lower form may still have been missed. Zero-point motion and the entropy of vibrations are left out."]}, "run_times": {"this_property": ["Choice of a supercell: 2 s on 16 vCPUs (AMD EPYC).", "r²SCAN single point, 12 runs: from 42 s (24 atoms, 288 k-points) to 8.3 min (48 atoms, 144 k-points) on 16 vCPUs, summing to 40 min.", "r²SCAN relaxation in a fixed cell, 9 runs (48 atoms, 16 k-points): from 48 s to 3.4 min (both of those: 6 steps) on 16 vCPUs, summing to 14 min.", "Together these used 14 vCPU-hours.", "Its runs, timed or not, include those on the perfect crystal, but not any shared ones behind its elements' energies and its competing phases."]}}